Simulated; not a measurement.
{"formula": "Y2Pd3Ga9", "space_group": "C2/c", "property": "orbital make-up of the electronic states", "method": {"name": "r²SCAN, with Löwdin's projections of the states", "program": "our DFT code", "known_error": "In our tests on 61 crystals, our DFT code and VASP agreed within 0.05 eV on a centre and 1 point on a share nine times in ten, but another choice of orbitals often changes a share by 10 to 60% of itself, and typically moves a centre by 0.1 eV, or by 0.3 for an early metal's d and 0.7 for a metal's p."}, "notes": ["Our DFT code projects the states on free atoms' orbitals, made orthogonal by Löwdin's method, and our own script averages over energy, so counts and shares are approximate.", "A shell's centre is the mean energy of the middle 80% of its filled states, over all its element's atoms, and its marks are the means around their 10% and 90% points. Its count includes its share of the bonds, so a formally empty shell has one too.", "Energies are from the Fermi level, and states are counted down to −12 eV, or −17 for Y 4d, Ga 4s and Ga 4p. A shell may have gaps between its marks, so its centre is a mean and needn't be a level. Weight in a distant band can pull a mark far out, and the centre too.", "Densities of states are of both spins, and are converged to about 5%, except beside narrow peaks and in dips. Those at the Fermi level are averaged over about 0.1 eV, so beside a steep edge they take in its tail.", "The rest of the states lies in shells that aren't named, such as most elements' outer s, or in no orbital, as between the atoms. Most metals' empty p shells aren't projected on, so their neighbours' counts and shares take in part of that weight.", "The d shell of Y is wide enough to take in part of the neighbours' states, so its weight in the filled states and at the Fermi level can be too high."], "values": {"filled_shells": {"Y 4d": {"electrons_per_atom": 2.3, "centre_eV": -3.07, "lower_mark_eV": -7.6, "upper_mark_eV": -0.7}, "Pd 4d": {"electrons_per_atom": 9.2, "centre_eV": -4.41, "lower_mark_eV": -6.1, "upper_mark_eV": -2.8}, "Ga 4s": {"electrons_per_atom": 1.1, "centre_eV": -7.07, "lower_mark_eV": -10.5, "upper_mark_eV": -2.3}, "Ga 4p": {"electrons_per_atom": 2.1, "centre_eV": -4.28, "lower_mark_eV": -9.0, "upper_mark_eV": -1.3}}, "states_at_the_fermi_level_per_eV_per_atom": 0.42, "mean_states_per_eV_per_atom_in_ranges_from_the_fermi_level": {"−1.5 to 0 eV": 0.23, "−0.3 to 0 eV": 0.29, "0 to 0.3 eV": 0.5, "0 to 1.5 eV": 0.47}, "shares_at_the_fermi_level_percent": {"Ga 4p": 33, "Y 4d": 24, "Ga 4s": 21, "Pd 4d": 17, "the rest": 4}, "states_at_the_fermi_level_per_eV_per_atom_of_its_element": {"Y 4d": 0.71, "Pd 4d": 0.34, "Ga 4s": 0.13, "Ga 4p": 0.22}}, "structure": {"cell": {"a": 13.178, "b": 7.607, "c": 10.508, "beta": 114.52}, "sites": [["Y", "8f", 0.167, 0.0838, 0.2514], ["Pd", "4c", 0.25, 0.25, 0], ["Pd", "8f", 0.086, 0.2465, 0.5016], ["Ga", "4e", 0, 0.3773, 0.25], ["Ga", "8f", 0.0581, 0.0846, 0.9246], ["Ga", "8f", 0.1021, 0.3143, 0.7493], ["Ga", "8f", 0.1067, 0.4156, 0.0719], ["Ga", "8f", 0.2232, 0.4184, 0.4223]], "relaxed_in": "r²SCAN", "starting_structure": "a calculated one from the Alexandria database"}, "ground_state": {"method": "r²SCAN", "program": "our DFT code", "energy_above_hull_meV_per_atom": 21, "magnetic_order": "none"}, "notes_on_the_results": {"notes": ["Within 1.5 eV of the Fermi level the density of states, per eV and atom and averaged over about 0.1 eV, is highest (0.52) at +0.20 eV. Within 1.5 eV of the Fermi level it is lowest (0.094) at −0.50 eV."]}, "run_times": {"this_property": ["Our DFT code, r²SCAN single point with density of states (28 atoms, 144 k-points, 847-point k-mesh for the density of states): 6.7 min on 16 vCPUs (Intel Xeon)."]}}